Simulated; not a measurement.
{"formula": "ZnWO4", "space_group": "P2/c", "property": "a calculation that gave no result", "of": {"calculation": "a search for hops in a learned potential", "settings": {"ion": "Zn", "by": "interstitial"}}, "method": {"name": "a search for hops in a learned potential, for the crystal as relaxed in r²SCAN", "program": "UPET 0.3.1, and the DFT code"}, "notes": ["The remaining notes are on the crystal's structure and ground state.", "In a wide-gap oxide of Ti, V, Nb, Ta, Mo or W, the gap in r²SCAN is typically 0 to 15% below the measured edge of absorption, by our tests."], "caution": "The crystal's structure or ground state is in some doubt; see the notes after the results.", "structure": {"cell": {"a": 4.675, "b": 5.725, "c": 4.912, "beta": 90.57}, "sites": [["Zn", "2e", 0, 0.1797, 0.25], ["W", "2f", 0.5, 0.683, 0.25], ["O", "4g", 0.2438, 0.124, 0.5969], ["O", "4g", 0.2832, 0.394, 0.0635]], "relaxed_in": "r²SCAN", "starting_structure": "a measured one from the Crystallography Open Database"}, "ground_state": {"method": "r²SCAN", "program": "dft", "energy_above_hull_meV_per_atom": 0, "magnetic_order": "none"}, "notes_on_the_results": {"notes": ["No barrier is given for interstitial Zn, since the search in the learned potential failed to reach the saddle of a hop that may decide the barrier, and a second search, in PET-OMat, gave no sound path either. So DFT had no sound path to calculate. The search ran in the learned potential PET-MAD, in a supercell of 48 atoms that repeats every 8.8 Å, with the crystal's lattice held. The interstitial and its saddles were then relaxed again in a cell of 288 atoms (15.1 Å), whose energies are given. The potential has no notion of charge. The interstitial can rest in several forms. Form A is at (0.00, 0.59, 0.25), with 6 O at 2.01 to 2.09 Å and 2 W at 2.65 Å. Form B, which is 0.38 eV higher, is at (0.50, 0.11, 0.25), with 6 O at 2.03 to 2.07 Å and 3 W at 2.70 to 2.84 Å. Energies are counted from the interstitial's lowest form. The interstitial's lowest hops are one from form A to form A, of 2.65 Å in the bc plane, with its saddle at 0.99 eV; one from form A to form B, of 3.78 Å, at 1.06 eV; one from form A to form B, of 3.81 Å, at 1.06 eV; one from form B to form B, in which 2 atoms move together, by 2.37 and 2.37 Å, at 1.06 eV; one from form A to form B, in which 2 atoms move together, by 2.79 and 2.36 Å, at 1.21 eV. Of 23 candidate hops, 20 were followed to a saddle. As the potential relaxes them, without DFT, the hops that it followed to a saddle cross the crystal along c at 0.99 eV, which is at best an upper limit. That figure doesn't count as a value. Halfway along, and roughly relaxed by the potential in the smaller cell, one hop whose saddle wasn't reached lies at 0.31 eV. The search broke down there, so that is no result. Every barrier, place, length and energy here, but the perfect crystal's, comes from structures that the learned potential relaxed and DFT didn't. Fixed settings of the search for hops, unless a run says otherwise: BFGS relaxes the defect's forms to 0.015 eV/Å or for 150 steps, whichever comes first. A band starts with 5 to 9 images between its ends, and has springs of 1 eV/Å² and the improved tangent. FIRE moves it to 0.3 eV/Å or for 25 steps, and then, with its top image climbing and looser limits for the others, to 0.04 eV/Å or for 80 steps. A band that passes a resting place is split there. A top image that hasn't settled is then moved on its own, by BFGS. A hop is given up if its ends relax to other places, if over 0.12 eV/Å is left on its top image, or if an atom jumps over 2.2 Å between images. In a larger cell BFGS relaxes each form and saddle to 0.01 eV/Å or for 110 steps, with a saddle kept from moving along its band. Any band still running 120 minutes into the search is stopped, and so is any relaxation at 180 minutes. Within one search, any second potential only recalculates the energies, with no atom moved, and its figures aren't given here.", "The remaining notes are on the crystal's structure and ground state.", "Learned potentials relaxed some other structures of this formula and put them higher, and DFT didn't calculate them, so one may still be lower."]}, "run_times": {"this_calculation": ["The learned potential PET-MAD, relaxations and nudged elastic bands for an interstitial's hops (49 atoms, at least 20 paths, minima and saddles relaxed again with 289 atoms): 30 min on 16 vCPUs (Intel Xeon).", "The learned potential PET-OMat, relaxations and nudged elastic bands for an interstitial's hops (49 atoms, at least 17 paths, minima and saddles relaxed again with 289 atoms): 31 min on 16 vCPUs (AMD EPYC).", "Together these used 16 vCPU-hours."]}}